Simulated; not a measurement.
{"formula": "Ba2ZnB6O12", "space_group": "P-1", "property": "shifts of the vibrations at Γ with pressure", "method": {"name": "harmonic modes at Γ, from force constants by perturbation theory in r²SCAN, in cells with 2% less and more volume, with the shape and atoms relaxed", "program": "The DFT code, with our own scripts for the modes and their slopes", "known_error": "In our tests on 14 insulators without moments, half of 62 measured slopes, all under 10 cm⁻¹ per GPa, were met within 0.4, and nine in ten within 1.1."}, "notes": ["A Grüneisen parameter is −d ln ν/d ln V, and a slope is that times the frequency over the bulk modulus, both at zero pressure and 0 K.", "Under 50 cm⁻¹ neither a Grüneisen parameter nor a slope counts as a value, since a small error in the forces can change them much.", "In our tests, two codes' Grüneisen parameters differed by up to 0.15 for lines above 170 cm⁻¹, and mostly by up to 0.4 for those from 90 to 150, and none under 90 was compared. For a line near 90 cm⁻¹ that pressure softens fast, they were −5.9 and −4.4.", "Polar modes are taken at their transverse frequencies.", "The cell's angles change too, so the axes' changes needn't add up to the volume's.", "The remaining notes are on the crystal's structure and ground state.", "The gap in r²SCAN is typically 20 to 30% too narrow, by our tests."], "values": {"highest_mode_slope_cm-1_per_GPa": 4.9, "highest_mode_gruneisen_parameter": 0.1, "least_gruneisen_parameter_of_modes_from_50_cm-1": null, "modes": [{"frequency_cm-1": 44, "symmetry": "Au", "allowed_in": "infrared", "gruneisen_parameter": null, "slope_cm-1_per_GPa": null, "kinetic_energy_and_motion": "Ba 40%, O 36%"}, {"frequency_cm-1": 45, "symmetry": "Ag", "allowed_in": "Raman", "gruneisen_parameter": null, "slope_cm-1_per_GPa": null, "kinetic_energy_and_motion": "Ba 44%, O 34%"}, {"frequency_cm-1": 49, "symmetry": "Au", "allowed_in": "infrared", "gruneisen_parameter": null, "slope_cm-1_per_GPa": null, "kinetic_energy_and_motion": "Ba 44%, O 32%"}, {"frequency_cm-1": 50, "symmetry": "Ag", "allowed_in": "Raman", "gruneisen_parameter": null, "slope_cm-1_per_GPa": null, "kinetic_energy_and_motion": "Ba 44%, O 30%, Zn 17%"}, {"frequency_cm-1": 73, "symmetry": "Ag", "allowed_in": "Raman", "gruneisen_parameter": 0.8, "slope_cm-1_per_GPa": 1.7, "kinetic_energy_and_motion": "Ba 86%"}, {"frequency_cm-1": 75, "symmetry": "Au", "allowed_in": "infrared", "gruneisen_parameter": 3.2, "slope_cm-1_per_GPa": 7.3, "kinetic_energy_and_motion": "O 33%, Ba 32%, Zn 24%"}, {"frequency_cm-1": 82, "symmetry": "Ag", "allowed_in": "Raman", "gruneisen_parameter": 1.9, "slope_cm-1_per_GPa": 5.0, "kinetic_energy_and_motion": "Ba 41%, Zn 27%, O 25%"}, {"frequency_cm-1": 95, "symmetry": "Ag", "allowed_in": "Raman", "gruneisen_parameter": 0.9, "slope_cm-1_per_GPa": 2.8, "kinetic_energy_and_motion": "Ba 46%, O 33%"}, {"frequency_cm-1": 97, "symmetry": "Au", "allowed_in": "infrared", "gruneisen_parameter": 2.4, "slope_cm-1_per_GPa": 7.1, "kinetic_energy_and_motion": "Ba 66%, O 19%"}, {"frequency_cm-1": 98, "symmetry": "Ag", "allowed_in": "Raman", "gruneisen_parameter": 0.4, "slope_cm-1_per_GPa": 1.3, "kinetic_energy_and_motion": "Ba 51%, O 33%"}, {"frequency_cm-1": 103, "symmetry": "Ag", "allowed_in": "Raman", "gruneisen_parameter": 0.8, "slope_cm-1_per_GPa": 2.4, "kinetic_energy_and_motion": "Ba 72%, O 19%"}, {"frequency_cm-1": 104, "symmetry": "Au", "allowed_in": "infrared", "gruneisen_parameter": 1.9, "slope_cm-1_per_GPa": 6.0, "kinetic_energy_and_motion": "Ba 40%, O 34%, Zn 18%"}, {"frequency_cm-1": 107, "symmetry": "Au", "allowed_in": "infrared", "gruneisen_parameter": 1.5, "slope_cm-1_per_GPa": 4.8, "kinetic_energy_and_motion": "Ba 41%, O 30%, Zn 21%"}, {"frequency_cm-1": 107, "symmetry": "Ag", "allowed_in": "Raman", "gruneisen_parameter": 0.9, "slope_cm-1_per_GPa": 3.0, "kinetic_energy_and_motion": "Ba 50%, O 42%"}, {"frequency_cm-1": 113, "symmetry": "Ag", "allowed_in": "Raman", "gruneisen_parameter": 0.6, "slope_cm-1_per_GPa": 2.1, "kinetic_energy_and_motion": "Ba 46%, O 37%"}, {"frequency_cm-1": 119, "symmetry": "Ag", "allowed_in": "Raman", "gruneisen_parameter": 1.5, "slope_cm-1_per_GPa": 5.6, "kinetic_energy_and_motion": "O 67%, Ba 16%, B 15%"}, {"frequency_cm-1": 119, "symmetry": "Au", "allowed_in": "infrared", "gruneisen_parameter": 1.1, "slope_cm-1_per_GPa": 4.0, "kinetic_energy_and_motion": "Ba 58%, O 29%"}, {"frequency_cm-1": 123, "symmetry": "Ag", "allowed_in": "Raman", "gruneisen_parameter": 1.3, "slope_cm-1_per_GPa": 4.8, "kinetic_energy_and_motion": "O 67%, B 16%, Ba 16%"}, {"frequency_cm-1": 123, "symmetry": "Au", "allowed_in": "infrared", "gruneisen_parameter": 0.7, "slope_cm-1_per_GPa": 2.7, "kinetic_energy_and_motion": "O 68%, Ba 20%"}, {"frequency_cm-1": 127, "symmetry": "Ag", "allowed_in": "Raman", "gruneisen_parameter": 2.0, "slope_cm-1_per_GPa": 7.8, "kinetic_energy_and_motion": "O 70%, B 17%"}, {"frequency_cm-1": 130, "symmetry": "Au", "allowed_in": "infrared", "gruneisen_parameter": 0.7, "slope_cm-1_per_GPa": 2.9, "kinetic_energy_and_motion": "O 63%, Ba 22%"}, {"frequency_cm-1": 133, "symmetry": "Ag", "allowed_in": "Raman", "gruneisen_parameter": 0.8, "slope_cm-1_per_GPa": 3.0, "kinetic_energy_and_motion": "O 66%"}, {"frequency_cm-1": 134, "symmetry": "Au", "allowed_in": "infrared", "gruneisen_parameter": 1.1, "slope_cm-1_per_GPa": 4.7, "kinetic_energy_and_motion": "O 65%, Ba 22%"}, {"frequency_cm-1": 136, "symmetry": "Au", "allowed_in": "infrared", "gruneisen_parameter": 1.2, "slope_cm-1_per_GPa": 5.1, "kinetic_energy_and_motion": "O 60%, Ba 28%"}, {"frequency_cm-1": 138, "symmetry": "Ag", "allowed_in": "Raman", "gruneisen_parameter": 0.9, "slope_cm-1_per_GPa": 3.7, "kinetic_energy_and_motion": "O 59%, Ba 16%"}, {"frequency_cm-1": 145, "symmetry": "Ag", "allowed_in": "Raman", "gruneisen_parameter": 1.2, "slope_cm-1_per_GPa": 5.3, "kinetic_energy_and_motion": "O 44%, Zn 34%"}, {"frequency_cm-1": 147, "symmetry": "Au", "allowed_in": "infrared", "gruneisen_parameter": null, "slope_cm-1_per_GPa": null, "kinetic_energy_and_motion": "O 69%"}, {"frequency_cm-1": 148, "symmetry": "Au", "allowed_in": "infrared", "gruneisen_parameter": 1.2, "slope_cm-1_per_GPa": 5.6, "kinetic_energy_and_motion": "O 68%, Ba 18%"}, {"frequency_cm-1": 148, "symmetry": "Ag", "allowed_in": "Raman", "gruneisen_parameter": 1.8, "slope_cm-1_per_GPa": 8.0, "kinetic_energy_and_motion": "O 71%, B 16%"}, {"frequency_cm-1": 150, "symmetry": "Ag", "allowed_in": "Raman", "gruneisen_parameter": 1.5, "slope_cm-1_per_GPa": 7.0, "kinetic_energy_and_motion": "O 66%, B 16%"}, {"frequency_cm-1": 160, "symmetry": "Au", "allowed_in": "infrared", "gruneisen_parameter": 1.0, "slope_cm-1_per_GPa": 5.0, "kinetic_energy_and_motion": "O 84%; bends B₃O₆ groups"}, {"frequency_cm-1": 169, "symmetry": "Ag", "allowed_in": "Raman", "gruneisen_parameter": 0.8, "slope_cm-1_per_GPa": 4.0, "kinetic_energy_and_motion": "O 84%; turns B₃O₆ groups"}, {"frequency_cm-1": 177, "symmetry": "Au", "allowed_in": "infrared", "gruneisen_parameter": null, "slope_cm-1_per_GPa": null, "kinetic_energy_and_motion": "O 92%; bends B₃O₆ groups"}, {"frequency_cm-1": 181, "symmetry": "Ag", "allowed_in": "Raman", "gruneisen_parameter": null, "slope_cm-1_per_GPa": null, "kinetic_energy_and_motion": "O 85%; bends B₃O₆ groups"}, {"frequency_cm-1": 191, "symmetry": "Ag", "allowed_in": "Raman", "gruneisen_parameter": 1.28, "slope_cm-1_per_GPa": 7.5, "kinetic_energy_and_motion": "O 79%, Zn 17%; bends B₃O₆ groups"}, {"frequency_cm-1": 192, "symmetry": "Au", "allowed_in": "infrared", "gruneisen_parameter": 0.95, "slope_cm-1_per_GPa": 5.6, "kinetic_energy_and_motion": "O 89%"}, {"frequency_cm-1": 201, "symmetry": "Au", "allowed_in": "infrared", "gruneisen_parameter": 1.49, "slope_cm-1_per_GPa": 9.2, "kinetic_energy_and_motion": "O 87%"}, {"frequency_cm-1": 211, "symmetry": "Au", "allowed_in": "infrared", "gruneisen_parameter": 0.51, "slope_cm-1_per_GPa": 3.3, "kinetic_energy_and_motion": "O 83%; turns B₃O₆ groups"}, {"frequency_cm-1": 214, "symmetry": "Au", "allowed_in": "infrared", "gruneisen_parameter": 1.13, "slope_cm-1_per_GPa": 7.4, "kinetic_energy_and_motion": "O 87%; turns B₃O₆ groups"}, {"frequency_cm-1": 224, "symmetry": "Ag", "allowed_in": "Raman", "gruneisen_parameter": 1.1, "slope_cm-1_per_GPa": 7.6, "kinetic_energy_and_motion": "O 91%; bends B₃O₆ groups"}, {"frequency_cm-1": 228, "symmetry": "Au", "allowed_in": "infrared", "gruneisen_parameter": 0.89, "slope_cm-1_per_GPa": 6.2, "kinetic_energy_and_motion": "Zn 46%, O 43%"}, {"frequency_cm-1": 232, "symmetry": "Ag", "allowed_in": "Raman", "gruneisen_parameter": 0.98, "slope_cm-1_per_GPa": 7.0, "kinetic_energy_and_motion": "O 92%; bends B₃O₆ groups"}, {"frequency_cm-1": 240, "symmetry": "Ag", "allowed_in": "Raman", "gruneisen_parameter": 0.65, "slope_cm-1_per_GPa": 4.8, "kinetic_energy_and_motion": "O 53%, Zn 37%"}, {"frequency_cm-1": 243, "symmetry": "Au", "allowed_in": "infrared", "gruneisen_parameter": 0.66, "slope_cm-1_per_GPa": 5.0, "kinetic_energy_and_motion": "O 80%"}, {"frequency_cm-1": 254, "symmetry": "Ag", "allowed_in": "Raman", "gruneisen_parameter": 0.41, "slope_cm-1_per_GPa": 3.2, "kinetic_energy_and_motion": "O 50%, Zn 41%"}, {"frequency_cm-1": 258, "symmetry": "Au", "allowed_in": "infrared", "gruneisen_parameter": 0.31, "slope_cm-1_per_GPa": 2.5, "kinetic_energy_and_motion": "O 52%, Zn 38%"}, {"frequency_cm-1": 286, "symmetry": "Ag", "allowed_in": "Raman", "gruneisen_parameter": 0.55, "slope_cm-1_per_GPa": 4.9, "kinetic_energy_and_motion": "O 77%; turns B₃O₆ groups"}, {"frequency_cm-1": 292, "symmetry": "Au", "allowed_in": "infrared", "gruneisen_parameter": 0.48, "slope_cm-1_per_GPa": 4.3, "kinetic_energy_and_motion": "O 83%"}, {"frequency_cm-1": 296, "symmetry": "Ag", "allowed_in": "Raman", "gruneisen_parameter": 0.52, "slope_cm-1_per_GPa": 4.7, "kinetic_energy_and_motion": "O 88%; bends B₃O₆ groups"}, {"frequency_cm-1": 315, "symmetry": "Ag", "allowed_in": "Raman", "gruneisen_parameter": 0.75, "slope_cm-1_per_GPa": 7.2, "kinetic_energy_and_motion": "O 89%"}, {"frequency_cm-1": 324, "symmetry": "Au", "allowed_in": "infrared", "gruneisen_parameter": 0.24, "slope_cm-1_per_GPa": 2.4, "kinetic_energy_and_motion": "O 82%, B 16%; turns B₃O₆ groups"}, {"frequency_cm-1": 391, "symmetry": "Au", "allowed_in": "infrared", "gruneisen_parameter": 0.17, "slope_cm-1_per_GPa": 2.1, "kinetic_energy_and_motion": "O 98%; bends B₃O₆ groups"}, {"frequency_cm-1": 393, "symmetry": "Au", "allowed_in": "infrared", "gruneisen_parameter": 0.19, "slope_cm-1_per_GPa": 2.4, "kinetic_energy_and_motion": "O 98%; bends B₃O₆ groups"}, {"frequency_cm-1": 394, "symmetry": "Ag", "allowed_in": "Raman", "gruneisen_parameter": 0.17, "slope_cm-1_per_GPa": 2.1, "kinetic_energy_and_motion": "O 98%; bends B₃O₆ groups"}, {"frequency_cm-1": 396, "symmetry": "Ag", "allowed_in": "Raman", "gruneisen_parameter": 0.21, "slope_cm-1_per_GPa": 2.6, "kinetic_energy_and_motion": "O 98%; bends B₃O₆ groups"}, {"frequency_cm-1": 446, "symmetry": "Ag", "allowed_in": "Raman", "gruneisen_parameter": 0.34, "slope_cm-1_per_GPa": 4.6, "kinetic_energy_and_motion": "O 90%; bends B₃O₆ groups"}, {"frequency_cm-1": 452, "symmetry": "Au", "allowed_in": "infrared", "gruneisen_parameter": 0.35, "slope_cm-1_per_GPa": 4.9, "kinetic_energy_and_motion": "O 90%; bends B₃O₆ groups"}, {"frequency_cm-1": 458, "symmetry": "Au", "allowed_in": "infrared", "gruneisen_parameter": 0.15, "slope_cm-1_per_GPa": 2.1, "kinetic_energy_and_motion": "O 87%; bends B₃O₆ groups"}, {"frequency_cm-1": 459, "symmetry": "Ag", "allowed_in": "Raman", "gruneisen_parameter": 0.1, "slope_cm-1_per_GPa": 1.4, "kinetic_energy_and_motion": "O 88%; bends B₃O₆ groups"}, {"frequency_cm-1": 480, "symmetry": "Ag", "allowed_in": "Raman", "gruneisen_parameter": 0.04, "slope_cm-1_per_GPa": 0.6, "kinetic_energy_and_motion": "O 79%, B 21%; bends B₃O₆ groups"}, {"frequency_cm-1": 480, "symmetry": "Ag", "allowed_in": "Raman", "gruneisen_parameter": 0.06, "slope_cm-1_per_GPa": 0.9, "kinetic_energy_and_motion": "O 79%, B 21%; bends B₃O₆ groups"}, {"frequency_cm-1": 482, "symmetry": "Au", "allowed_in": "infrared", "gruneisen_parameter": 0.04, "slope_cm-1_per_GPa": 0.6, "kinetic_energy_and_motion": "O 78%, B 21%; bends B₃O₆ groups"}, {"frequency_cm-1": 484, "symmetry": "Au", "allowed_in": "infrared", "gruneisen_parameter": 0.08, "slope_cm-1_per_GPa": 1.2, "kinetic_energy_and_motion": "O 79%, B 21%; bends B₃O₆ groups"}, {"frequency_cm-1": 542, "symmetry": "Au", "allowed_in": "infrared", "gruneisen_parameter": 0.38, "slope_cm-1_per_GPa": 6.4, "kinetic_energy_and_motion": "O 79%; bends B₃O₆ groups"}, {"frequency_cm-1": 553, "symmetry": "Ag", "allowed_in": "Raman", "gruneisen_parameter": 0.39, "slope_cm-1_per_GPa": 6.6, "kinetic_energy_and_motion": "O 80%; bends B₃O₆ groups"}, {"frequency_cm-1": 573, "symmetry": "Au", "allowed_in": "infrared", "gruneisen_parameter": 0.41, "slope_cm-1_per_GPa": 7.3, "kinetic_energy_and_motion": "O 79%; bends B₃O₆ groups"}, {"frequency_cm-1": 574, "symmetry": "Ag", "allowed_in": "Raman", "gruneisen_parameter": 0.43, "slope_cm-1_per_GPa": 7.7, "kinetic_energy_and_motion": "O 79%; bends B₃O₆ groups"}, {"frequency_cm-1": 603, "symmetry": "Ag", "allowed_in": "Raman", "gruneisen_parameter": 0.02, "slope_cm-1_per_GPa": 0.4, "kinetic_energy_and_motion": "O 68%, B 32%; bends B₃O₆ groups"}, {"frequency_cm-1": 608, "symmetry": "Au", "allowed_in": "infrared", "gruneisen_parameter": 0.04, "slope_cm-1_per_GPa": 0.8, "kinetic_energy_and_motion": "O 71%, B 29%; bends B₃O₆ groups"}, {"frequency_cm-1": 612, "symmetry": "Au", "allowed_in": "infrared", "gruneisen_parameter": 0.05, "slope_cm-1_per_GPa": 0.9, "kinetic_energy_and_motion": "O 71%, B 29%; bends B₃O₆ groups"}, {"frequency_cm-1": 613, "symmetry": "Ag", "allowed_in": "Raman", "gruneisen_parameter": 0.07, "slope_cm-1_per_GPa": 1.4, "kinetic_energy_and_motion": "O 72%, B 28%; bends B₃O₆ groups"}, {"frequency_cm-1": 632, "symmetry": "Ag", "allowed_in": "Raman", "gruneisen_parameter": 0.06, "slope_cm-1_per_GPa": 1.1, "kinetic_energy_and_motion": "O 74%, B 26%; bends B₃O₆ groups"}, {"frequency_cm-1": 636, "symmetry": "Au", "allowed_in": "infrared", "gruneisen_parameter": 0.06, "slope_cm-1_per_GPa": 1.1, "kinetic_energy_and_motion": "O 72%, B 28%; bends B₃O₆ groups"}, {"frequency_cm-1": 658, "symmetry": "Ag", "allowed_in": "Raman", "gruneisen_parameter": -0.28, "slope_cm-1_per_GPa": -5.8, "kinetic_energy_and_motion": "B 85%; bends B₃O₆ groups"}, {"frequency_cm-1": 662, "symmetry": "Au", "allowed_in": "infrared", "gruneisen_parameter": -0.25, "slope_cm-1_per_GPa": -5.2, "kinetic_energy_and_motion": "B 85%; bends B₃O₆ groups"}, {"frequency_cm-1": 668, "symmetry": "Ag", "allowed_in": "Raman", "gruneisen_parameter": -0.23, "slope_cm-1_per_GPa": -4.7, "kinetic_energy_and_motion": "B 86%; bends B₃O₆ groups"}, {"frequency_cm-1": 674, "symmetry": "Au", "allowed_in": "infrared", "gruneisen_parameter": -0.27, "slope_cm-1_per_GPa": -5.7, "kinetic_energy_and_motion": "B 82%, O 18%; bends B₃O₆ groups"}, {"frequency_cm-1": 684, "symmetry": "Ag", "allowed_in": "Raman", "gruneisen_parameter": -0.1, "slope_cm-1_per_GPa": -2.2, "kinetic_energy_and_motion": "B 83%, O 17%; bends B₃O₆ groups"}, {"frequency_cm-1": 689, "symmetry": "Ag", "allowed_in": "Raman", "gruneisen_parameter": -0.08, "slope_cm-1_per_GPa": -1.6, "kinetic_energy_and_motion": "B 85%, O 15%; bends B₃O₆ groups"}, {"frequency_cm-1": 696, "symmetry": "Au", "allowed_in": "infrared", "gruneisen_parameter": -0.18, "slope_cm-1_per_GPa": -3.9, "kinetic_energy_and_motion": "B 69%, O 31%; bends B₃O₆ groups"}, {"frequency_cm-1": 700, "symmetry": "Au", "allowed_in": "infrared", "gruneisen_parameter": -0.03, "slope_cm-1_per_GPa": -0.7, "kinetic_energy_and_motion": "B 80%, O 20%; bends B₃O₆ groups"}, {"frequency_cm-1": 704, "symmetry": "Au", "allowed_in": "infrared", "gruneisen_parameter": 0.06, "slope_cm-1_per_GPa": 1.2, "kinetic_energy_and_motion": "B 64%, O 35%; bends B₃O₆ groups"}, {"frequency_cm-1": 708, "symmetry": "Ag", "allowed_in": "Raman", "gruneisen_parameter": 0.2, "slope_cm-1_per_GPa": 4.4, "kinetic_energy_and_motion": "O 75%, B 25%; bends B₃O₆ groups"}, {"frequency_cm-1": 709, "symmetry": "Au", "allowed_in": "infrared", "gruneisen_parameter": 0.06, "slope_cm-1_per_GPa": 1.4, "kinetic_energy_and_motion": "O 52%, B 48%; bends B₃O₆ groups"}, {"frequency_cm-1": 736, "symmetry": "Ag", "allowed_in": "Raman", "gruneisen_parameter": -0.06, "slope_cm-1_per_GPa": -1.3, "kinetic_energy_and_motion": "B 63%, O 37%; bends B₃O₆ groups"}, {"frequency_cm-1": 738, "symmetry": "Au", "allowed_in": "infrared", "gruneisen_parameter": -0.08, "slope_cm-1_per_GPa": -1.7, "kinetic_energy_and_motion": "B 64%, O 35%; bends B₃O₆ groups"}, {"frequency_cm-1": 757, "symmetry": "Ag", "allowed_in": "Raman", "gruneisen_parameter": -0.02, "slope_cm-1_per_GPa": -0.6, "kinetic_energy_and_motion": "B 68%, O 32%; bends B₃O₆ groups"}, {"frequency_cm-1": 775, "symmetry": "Au", "allowed_in": "infrared", "gruneisen_parameter": 0.06, "slope_cm-1_per_GPa": 1.5, "kinetic_energy_and_motion": "O 100%; stretches B–O symmetrically"}, {"frequency_cm-1": 776, "symmetry": "Ag", "allowed_in": "Raman", "gruneisen_parameter": 0.07, "slope_cm-1_per_GPa": 1.6, "kinetic_energy_and_motion": "O 99%"}, {"frequency_cm-1": 792, "symmetry": "Au", "allowed_in": "infrared", "gruneisen_parameter": 0.14, "slope_cm-1_per_GPa": 3.4, "kinetic_energy_and_motion": "O 96%; stretches B–O symmetrically"}, {"frequency_cm-1": 793, "symmetry": "Ag", "allowed_in": "Raman", "gruneisen_parameter": 0.15, "slope_cm-1_per_GPa": 3.6, "kinetic_energy_and_motion": "O 93%; stretches B–O symmetrically"}, {"frequency_cm-1": 963, "symmetry": "Au", "allowed_in": "infrared", "gruneisen_parameter": 0.04, "slope_cm-1_per_GPa": 1.2, "kinetic_energy_and_motion": "O 85%; stretches B–O"}, {"frequency_cm-1": 965, "symmetry": "Au", "allowed_in": "infrared", "gruneisen_parameter": 0.04, "slope_cm-1_per_GPa": 1.3, "kinetic_energy_and_motion": "O 86%; stretches B–O"}, {"frequency_cm-1": 969, "symmetry": "Ag", "allowed_in": "Raman", "gruneisen_parameter": 0.06, "slope_cm-1_per_GPa": 1.8, "kinetic_energy_and_motion": "O 86%; stretches B–O"}, {"frequency_cm-1": 971, "symmetry": "Ag", "allowed_in": "Raman", "gruneisen_parameter": 0.06, "slope_cm-1_per_GPa": 1.6, "kinetic_energy_and_motion": "O 86%; stretches B–O"}, {"frequency_cm-1": 983, "symmetry": "Ag", "allowed_in": "Raman", "gruneisen_parameter": 0.1, "slope_cm-1_per_GPa": 3.0, "kinetic_energy_and_motion": "O 86%; stretches B–O"}, {"frequency_cm-1": 984, "symmetry": "Au", "allowed_in": "infrared", "gruneisen_parameter": 0.11, "slope_cm-1_per_GPa": 3.2, "kinetic_energy_and_motion": "O 87%; stretches B–O"}, {"frequency_cm-1": 987, "symmetry": "Au", "allowed_in": "infrared", "gruneisen_parameter": 0.12, "slope_cm-1_per_GPa": 3.5, "kinetic_energy_and_motion": "O 87%; stretches B–O"}, {"frequency_cm-1": 988, "symmetry": "Ag", "allowed_in": "Raman", "gruneisen_parameter": 0.11, "slope_cm-1_per_GPa": 3.2, "kinetic_energy_and_motion": "O 88%; stretches B–O"}, {"frequency_cm-1": 1120, "symmetry": "Ag", "allowed_in": "Raman", "gruneisen_parameter": 0.07, "slope_cm-1_per_GPa": 2.3, "kinetic_energy_and_motion": "B 52%, O 48%; stretches B–O antisymmetrically"}, {"frequency_cm-1": 1120, "symmetry": "Au", "allowed_in": "infrared", "gruneisen_parameter": 0.07, "slope_cm-1_per_GPa": 2.4, "kinetic_energy_and_motion": "B 52%, O 48%; stretches B–O antisymmetrically"}, {"frequency_cm-1": 1158, "symmetry": "Au", "allowed_in": "infrared", "gruneisen_parameter": 0.16, "slope_cm-1_per_GPa": 5.8, "kinetic_energy_and_motion": "B 53%, O 47%; stretches B–O antisymmetrically"}, {"frequency_cm-1": 1159, "symmetry": "Ag", "allowed_in": "Raman", "gruneisen_parameter": 0.16, "slope_cm-1_per_GPa": 5.7, "kinetic_energy_and_motion": "B 53%, O 47%; stretches B–O antisymmetrically"}, {"frequency_cm-1": 1231, "symmetry": "Ag", "allowed_in": "Raman", "gruneisen_parameter": 0.03, "slope_cm-1_per_GPa": 1.0, "kinetic_energy_and_motion": "B 66%, O 34%; stretches B–O"}, {"frequency_cm-1": 1232, "symmetry": "Ag", "allowed_in": "Raman", "gruneisen_parameter": 0.01, "slope_cm-1_per_GPa": 0.4, "kinetic_energy_and_motion": "B 67%, O 33%; stretches B–O"}, {"frequency_cm-1": 1252, "symmetry": "Au", "allowed_in": "infrared", "gruneisen_parameter": 0.04, "slope_cm-1_per_GPa": 1.5, "kinetic_energy_and_motion": "B 66%, O 34%; stretches B–O"}, {"frequency_cm-1": 1256, "symmetry": "Au", "allowed_in": "infrared", "gruneisen_parameter": 0.03, "slope_cm-1_per_GPa": 1.3, "kinetic_energy_and_motion": "B 67%, O 33%; stretches B–O"}, {"frequency_cm-1": 1261, "symmetry": "Ag", "allowed_in": "Raman", "gruneisen_parameter": 0.08, "slope_cm-1_per_GPa": 3.2, "kinetic_energy_and_motion": "B 66%, O 34%; stretches B–O"}, {"frequency_cm-1": 1276, "symmetry": "Au", "allowed_in": "infrared", "gruneisen_parameter": 0.13, "slope_cm-1_per_GPa": 5.2, "kinetic_energy_and_motion": "B 67%, O 33%; stretches B–O"}, {"frequency_cm-1": 1299, "symmetry": "Au", "allowed_in": "infrared", "gruneisen_parameter": 0.11, "slope_cm-1_per_GPa": 4.4, "kinetic_energy_and_motion": "B 67%, O 33%; stretches B–O"}, {"frequency_cm-1": 1306, "symmetry": "Ag", "allowed_in": "Raman", "gruneisen_parameter": 0.09, "slope_cm-1_per_GPa": 3.5, "kinetic_energy_and_motion": "B 67%, O 33%; stretches B–O"}, {"frequency_cm-1": 1366, "symmetry": "Au", "allowed_in": "infrared", "gruneisen_parameter": 0.18, "slope_cm-1_per_GPa": 7.4, "kinetic_energy_and_motion": "B 75%, O 25%; stretches B–O"}, {"frequency_cm-1": 1376, "symmetry": "Ag", "allowed_in": "Raman", "gruneisen_parameter": 0.16, "slope_cm-1_per_GPa": 6.8, "kinetic_energy_and_motion": "B 73%, O 27%; stretches B–O"}, {"frequency_cm-1": 1405, "symmetry": "Au", "allowed_in": "infrared", "gruneisen_parameter": 0.1, "slope_cm-1_per_GPa": 4.2, "kinetic_energy_and_motion": "B 72%, O 28%; stretches B–O"}, {"frequency_cm-1": 1408, "symmetry": "Au", "allowed_in": "infrared", "gruneisen_parameter": 0.12, "slope_cm-1_per_GPa": 5.1, "kinetic_energy_and_motion": "B 72%, O 28%; stretches B–O"}, {"frequency_cm-1": 1411, "symmetry": "Au", "allowed_in": "infrared", "gruneisen_parameter": 0.1, "slope_cm-1_per_GPa": 4.2, "kinetic_energy_and_motion": "B 72%, O 28%; stretches B–O"}, {"frequency_cm-1": 1413, "symmetry": "Ag", "allowed_in": "Raman", "gruneisen_parameter": 0.1, "slope_cm-1_per_GPa": 4.2, "kinetic_energy_and_motion": "B 72%, O 28%; stretches B–O"}, {"frequency_cm-1": 1419, "symmetry": "Ag", "allowed_in": "Raman", "gruneisen_parameter": 0.13, "slope_cm-1_per_GPa": 5.5, "kinetic_energy_and_motion": "B 72%, O 28%; stretches B–O"}, {"frequency_cm-1": 1421, "symmetry": "Ag", "allowed_in": "Raman", "gruneisen_parameter": 0.12, "slope_cm-1_per_GPa": 5.1, "kinetic_energy_and_motion": "B 72%, O 28%; stretches B–O"}, {"frequency_cm-1": 1506, "symmetry": "Au", "allowed_in": "infrared", "gruneisen_parameter": 0.09, "slope_cm-1_per_GPa": 4.0, "kinetic_energy_and_motion": "B 75%, O 25%; stretches B–O"}, {"frequency_cm-1": 1519, "symmetry": "Ag", "allowed_in": "Raman", "gruneisen_parameter": 0.08, "slope_cm-1_per_GPa": 3.6, "kinetic_energy_and_motion": "B 75%, O 25%; stretches B–O"}, {"frequency_cm-1": 1520, "symmetry": "Au", "allowed_in": "infrared", "gruneisen_parameter": 0.11, "slope_cm-1_per_GPa": 5.0, "kinetic_energy_and_motion": "B 75%, O 25%; stretches B–O"}, {"frequency_cm-1": 1532, "symmetry": "Ag", "allowed_in": "Raman", "gruneisen_parameter": 0.1, "slope_cm-1_per_GPa": 4.9, "kinetic_energy_and_motion": "B 75%, O 25%; stretches B–O"}], "bulk_modulus_GPa": 32, "percent_change_of_axes_for_1_percent_of_volume": {"a": 0.04, "b": 0.06, "c": 0.82}}, "structure": {"cell": {"a": 7.163, "b": 7.203, "c": 11.794, "alpha": 96.45, "beta": 94.33, "gamma": 119.74}, "sites": [["Ba", "2i", 0.1544, 0.3182, 0.4467], ["Ba", "2i", 0.2364, 0.4192, 0.7915], ["Zn", "2i", 0.3927, 0.8626, 0.086], ["B", "2i", 0.1226, 0.0488, 0.132], ["B", "2i", 0.1338, 0.8232, 0.8811], ["B", "2i", 0.2498, 0.4292, 0.1238], ["B", "2i", 0.2501, 0.9204, 0.3753], ["B", "2i", 0.3615, 0.8275, 0.6299], ["B", "2i", 0.4957, 0.2167, 0.6308], ["O", "2i", 0.0387, 0.3879, 0.1279], ["O", "2i", 0.0537, 0.8904, 0.3813], ["O", "2i", 0.0888, 0.9861, 0.8679], ["O", "2i", 0.1477, 0.8778, 0.1267], ["O", "2i", 0.1948, 0.6301, 0.6276], ["O", "2i", 0.2894, 0.2601, 0.1345], ["O", "2i", 0.2943, 0.7512, 0.3713], ["O", "2i", 0.3303, 0.0062, 0.6373], ["O", "2i", 0.3374, 0.86, 0.9054], ["O", "2i", 0.4127, 0.6174, 0.1072], ["O", "2i", 0.4266, 0.1296, 0.3756], ["O", "2i", 0.4612, 0.3799, 0.6265]], "relaxed_in": "r²SCAN", "starting_structure": "a measured one from the Crystallography Open Database"}, "ground_state": {"method": "r²SCAN", "program": "dft", "energy_above_hull_meV_per_atom": 11, "magnetic_order": "none"}, "notes_on_the_results": {"notes": ["The lines at 147, 177 and 181 cm⁻¹ move too unevenly on the two sides to have a single slope. Squeezing and stretching give Grüneisen parameters of 1.85 and 0.34 at 147 cm⁻¹; 2.04 and 0.91 at 177 cm⁻¹; 1.51 and 0.13 at 181 cm⁻¹. Any other figure for such a line is the mean of the two sides', and counts as no value.", "A separate calculation of its harmonic spectrum, by frozen waves, found no imaginary mode at its own wavevectors."]}, "run_times": {"this_property": ["r²SCAN relaxation in a fixed cell, 9 runs (42 atoms, 90 k-points): from 53 s (4 steps) to 2.5 min (6 steps) on 16 vCPUs, summing to 12 min.", "r²SCAN DFPT Γ-point phonons with their ground state, 3 runs (42 atoms, 24 k-points): 4.1 to 4.5 min each on 16 vCPUs (Intel Xeon), summing to 13 min.", "Together these used 6.6 vCPU-hours."]}}